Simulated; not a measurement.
{"formula": "La3Ni2B2N3", "space_group": "I4/mmm", "property": "surface energy and work function", "of": {"face": "(1 1 0)", "terminations": ["La3B2N3, with 2 Ni at 1.33 Å beneath it as cut", "2 Ni, with La3B2N3 at 1.33 Å beneath it as cut"]}, "method": {"name": "r²SCAN on a slab", "program": "dft", "known_error": "In our r²SCAN tests, work functions were 0.2 eV too low on average and up to 0.7 (37 faces of 16 crystals), and five elements' mean surface energies within 21% of measurement; compounds' are untested."}, "notes": ["The slab has no spin, so any moment that Ni would take up at the face is left out.", "The surface stress is rough: in our test on one face of a metal, it went from 0.8 to 1.9 N/m with the mesh and the thickness.", "The cut breaks 18.9 La–La (3.72 to 3.76 Å), 11.3 La–N (2.66 Å), 7.6 La–Ni (3.02 Å), 7.6 Ni–B (2.12 Å) and 3.8 Ni–Ni (2.66 Å) bonds per nm², besides 7.6 La–B (3.00 Å) contacts, for the two new faces together.", "The slab's two sides differ, so its energy and stress are their means, and any pair of numbers is in the order of the terminations.", "The slab is bare and stoichiometric. A learned potential (PET-OMat) chose its cut and starting positions, from which r²SCAN relaxed it, with its middle held. A reconstruction may have been missed, and no other thickness was tried."], "values": {"mean_surface_energy_J_per_m2": 1.14, "work_function_eV": [1.78, 3.21], "mean_tensile_surface_stress_averaged_over_directions_N_per_m": 1.5, "outer_atoms_move_out_from_slab_middle_A": [{"N": {"least": -0.17, "greatest": 0.12}, "La": -0.04, "B": -0.26}, {"Ni": -0.25}]}, "structure": {"cell": {"a": 3.761, "c": 19.882}, "sites": [["La", "2a", 0, 0, 0], ["La", "4e", 0, 0, 0.3691], ["Ni", "4d", 0, 0.5, 0.25], ["B", "4e", 0, 0, 0.2006], ["N", "2b", 0, 0, 0.5], ["N", "4e", 0, 0, 0.1279]], "relaxed_in": "r²SCAN", "starting_structure": "a measured one from the Crystallography Open Database", "slab": {"atoms": 40, "thickness_A": 10.6, "surface_cell": {"a": 5.32, "b": 10.29, "gamma": 105.0}}}, "ground_state": {"method": "r²SCAN", "program": "dft", "energy_above_hull_meV_per_atom": 14, "magnetic_order": "none"}, "notes_on_the_results": {"notes": ["Another cut of this face gives 1.07 J/m²."]}, "run_times": {"this_property": ["The learned potential PET-OMat, first guess at the structure, which DFT may not use (10 atoms): 9 s on 4 vCPUs (AMD EPYC).", "The learned potential PET-OMat, screening and relaxations of candidate slabs, 3 runs (at most 112 atoms): from 61 s (1 face) to 4.5 min (13 faces) on 16 vCPUs, summing to 6.9 min.", "r²SCAN relaxation in a fixed cell, 5 runs (cell with vacuum): from 21 s (20 atoms, 100 k-points, 6 steps) to 3.3 min (80 atoms, 14 k-points, 8 steps) on 16 vCPUs (AMD EPYC), summing to 8.7 min.", "r²SCAN single point, 10 runs: from 22 s (20 atoms, 225 k-points, cell with vacuum) to 2.6 min (80 atoms, 33 k-points, cell with vacuum) on 16 vCPUs (AMD EPYC), summing to 12 min.", "Together these used 7.5 vCPU-hours.", "These runs were for 5 cuts of its faces together."]}}